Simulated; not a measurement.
{"series": "Al(CH3CH(CH3)O)I* → AlI* + CH3CH(CH3)O*, on the clean faces of conductors", "what_changes": "the face", "about": "These values are gathered from the members' own records, and the series may have further members that aren't given here. A pair of members is compared in the methods that have both. The methods disagree on it if two put it in opposite orders, each by more than any stated margin, and it's otherwise too close to tell if one is within that margin. Signs are counted likewise. A percentage is null where the mean size is within the margin. Agreement between methods doesn't show that they're right.", "quantities": [{"quantity": "the reaction's energy, in eV", "methods_and_checks": ["Plane-wave PAW DFT. rev-vdW-DF2 made the structures and vibrations, from starts that learned potentials proposed, and r²SCAN+rVV10, optB88-vdW and RPBE are single points on those structures. optB88-vdW is close kin to rev-vdW-DF2, so their agreement shows little, and RPBE has no dispersion, so it binds large fragments too weakly. A star marks what is adsorbed. Each fragment is alone in its cell on a clean face, where a film that grows is crowded and rough. Energies are electronic, with no zero-point energy unless they say so. Against 9 binding energies of H, O and small molecules on Ru, Rh and Ir, derived from measurements, the mean absolute error was 0.33 eV (29% of the mean size) in rev-vdW-DF2, 0.49 (43%) in r²SCAN+rVV10, 0.33 (29%) in optB88-vdW and 0.29 (25%) in RPBE. In rev-vdW-DF2, all of them were too strong. RPBE's error is mostly that of NH₃ and two alkanes, which it binds too weakly or not at all. In rev-vdW-DF2, 7 differences between them of over 0.2 eV (0.61 on average) were 25% off, and 100% had the right sign. So rev-vdW-DF2 missed our pass mark (0.2 eV and 25%, with differences under 50% off and 85% right in sign). Trends between faces are barely tested. No measured case had a halogen, a precursor or a large ligand, or was on Mo or a compound. In all 26 whole reactions that were checked against tabulated enthalpies (of metal halides, carbonyls and RuO₄), all four methods put the way from the gaseous precursor to the film too far uphill, by a mean 1.6 to 1.9 eV a molecule (47% to 57% of the mean size). Their spread doesn't show this error, and how it's shared among the steps is unknown."], "members": [{"member": "Al₃Ti(110)", "rev-vdW-DF2": 0.53, "r²SCAN+rVV10": 0.55, "optB88-vdW": 0.56, "RPBE": 0.42}, {"member": "γ-TiAl(110)", "rev-vdW-DF2": 0.36, "r²SCAN+rVV10": 0.39, "optB88-vdW": 0.38, "RPBE": 0.34}], "agreement": {"margin": 0.05, "all methods but RPBE": {"on_each_member's_sign": {"agree": 2, "disagree": 0}, "on_each_pair's_order": {"agree": 1, "disagree": 0}}, "all methods": {"on_each_member's_sign": {"agree": 2, "disagree": 0}, "on_each_pair's_order": {"agree": 1, "disagree": 0}}, "r²SCAN+rVV10 against rev-vdW-DF2": {"on_each_member's_sign": {"agree": 2, "disagree": 0}, "on_each_pair's_order": {"agree": 1, "disagree": 0}, "mean_difference": 0.025, "mean_absolute_difference_as_percent_of_the_mean_size": 5.6, "mean_absolute_difference_in_changes_between_members_as_percent_of_their_mean_size": 5.9}, "optB88-vdW against rev-vdW-DF2": {"on_each_member's_sign": {"agree": 2, "disagree": 0}, "on_each_pair's_order": {"agree": 1, "disagree": 0}, "mean_difference": 0.025, "mean_absolute_difference_as_percent_of_the_mean_size": 5.6, "mean_absolute_difference_in_changes_between_members_as_percent_of_their_mean_size": 5.9}, "RPBE against rev-vdW-DF2": {"on_each_member's_sign": {"agree": 2, "disagree": 0}, "on_each_pair's_order": {"agree": 1, "disagree": 0}, "mean_difference": -0.065, "mean_absolute_difference_as_percent_of_the_mean_size": 14.6, "mean_absolute_difference_in_changes_between_members_as_percent_of_their_mean_size": 52.9}}}, {"quantity": "the barrier, as the rise from the reactants to the highest of them, the top and the products, in eV", "methods_and_checks": ["Plane-wave PAW DFT. rev-vdW-DF2 made the structures and vibrations, from starts that learned potentials proposed, and r²SCAN+rVV10, optB88-vdW and RPBE are single points on those structures. optB88-vdW is close kin to rev-vdW-DF2, so their agreement shows little, and RPBE has no dispersion, so it binds large fragments too weakly. A star marks what is adsorbed. Each fragment is alone in its cell on a clean face, where a film that grows is crowded and rough. Energies are electronic, with no zero-point energy unless they say so. Against 15 barriers of small molecules on Ru, Rh, Ir and NiAl, derived from measurements (three are those of functionals that match molecular beams, one of them RPBE), the mean absolute error was 0.41 eV (46% of the mean size) in rev-vdW-DF2, 0.50 (55%) in r²SCAN+rVV10, 0.35 (39%) in optB88-vdW and 0.16 (18%) in RPBE. On average rev-vdW-DF2 put the 7 from the gas 0.56 eV (77%) too low, the 5 splittings on the surface 0.29 eV (31%) too low and the 3 recombinations 0.28 eV (22%) too high. In rev-vdW-DF2, 29 differences between them of over 0.2 eV (0.87 on average) were 58% off, and 86% had the right sign. So rev-vdW-DF2 missed our pass mark (0.2 eV and 25%, with differences under 50% off and 85% right in sign). RPBE met it. Trends between faces are barely tested. No measured case had a halogen, a precursor or a large ligand, or was on Mo or a silicide. In all 26 whole reactions that were checked against tabulated enthalpies (of metal halides, carbonyls and RuO₄), all four methods put the way from the gaseous precursor to the film too far uphill, by a mean 1.6 to 1.9 eV a molecule (47% to 57% of the mean size). Their spread doesn't show this error, and how it's shared among the steps is unknown."], "members": [{"member": "Al₃Ti(110)", "note": "On a rigid slab the saddle has no imaginary mode, so its lowest one is left out of the rates.", "rev-vdW-DF2": 0.79, "r²SCAN+rVV10": 0.87, "optB88-vdW": 0.79, "RPBE": 0.85}, {"member": "γ-TiAl(110)", "rev-vdW-DF2": 0.64, "r²SCAN+rVV10": 0.76, "optB88-vdW": 0.65, "RPBE": 0.78}], "agreement": {"margin": 0.05, "all methods but RPBE": {"on_each_member's_sign": {"agree": 2, "disagree": 0}, "on_each_pair's_order": {"agree": 1, "disagree": 0}}, "all methods": {"on_each_member's_sign": {"agree": 2, "disagree": 0}, "on_each_pair's_order": {"agree": 1, "disagree": 0}}, "r²SCAN+rVV10 against rev-vdW-DF2": {"on_each_member's_sign": {"agree": 2, "disagree": 0}, "on_each_pair's_order": {"agree": 1, "disagree": 0}, "mean_difference": 0.1, "mean_absolute_difference_as_percent_of_the_mean_size": 14.0, "mean_absolute_difference_in_changes_between_members_as_percent_of_their_mean_size": 26.7}, "optB88-vdW against rev-vdW-DF2": {"on_each_member's_sign": {"agree": 2, "disagree": 0}, "on_each_pair's_order": {"agree": 1, "disagree": 0}, "mean_difference": 0.005, "mean_absolute_difference_as_percent_of_the_mean_size": 0.7, "mean_absolute_difference_in_changes_between_members_as_percent_of_their_mean_size": 6.7}, "RPBE against rev-vdW-DF2": {"on_each_member's_sign": {"agree": 2, "disagree": 0}, "on_each_pair's_order": {"agree": 1, "disagree": 0}, "mean_difference": 0.1, "mean_absolute_difference_as_percent_of_the_mean_size": 14.0, "mean_absolute_difference_in_changes_between_members_as_percent_of_their_mean_size": 53.3}}}]}